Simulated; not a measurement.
{"property": "core-level binding energies and their shifts (XPS)", "surface": "bare Ru(0001)", "species": "HBr (hydrogen bromide), adsorbed whole. Its Br is bonded to 1 Ru of the surface.", "structure_from": "r²SCAN+rVV10 in our DFT code relaxed it, after a search with a learned potential. It's the lowest structure found in which the adsorbate stays whole, but the search also met a lower product of a reaction. In that functional it lies at -0.59 eV from the clean slab and the free adsorbate.", "series": ["Core levels after adsorption of the hydrides of Ge, As, Se and Br on bare Ru(0001), changing the element", "Core levels after adsorption of the hydrogen halides on bare Ru(0001), changing the halogen", "Core levels after adsorption of HBr on the close-packed faces of bare metals, changing the metal", "Core levels after adsorption of HBr on the metals, nitrides and oxides that meet in selective deposition, changing the surface", "Core levels after adsorption of HBr on Ru(0001), changing how the surface is ended"], "slab": "The slab was cut from the bulk crystal, with 4 atomic layers. The lowest 2 are held at the bulk's places. Here its cell has 64 Ru, Br and H in all, on 1.01 nm², which makes 0.99 of the added species per nm².", "definition": "A binding energy is the energy that takes one electron out of that atom's core shell, with the other electrons relaxed and the nuclei held, as in the main line of an X-ray photoelectron spectrum (XPS). It counts from the Fermi level. For a shift from a gas, the clean face's work function is added. A shift is this line less the other, so that a positive one is a higher binding energy. Its initial-state part is the change in the depth of the shell's Kohn–Sham level without a hole, and its final-state part is the rest, which is negative where the hole is better screened. Satellites, multiplets and vibrations are left out.", "method": "Plane-wave PAW DFT in VASP 6.6.1, in r²SCAN, RPBE and PBEsol, all on that one structure, with a cutoff of 450 eV, real-space projectors, Gaussian smearing of 0.15 eV, a shifted 3×3 mesh, and the Coulomb kernel cut off across the vacuum. The PAW files are Ru, Br_GW and H. Each energy is the difference of two self-consistent total energies, with and without the hole (ΔSCF). The hole is spherical and has no spin, and the rest of the core is frozen. The runs have no spin. The electron goes to the Fermi level. Our own classical correction, for a charge and its mirror image with the calculated dipole, takes out the repulsion of the hole's periodic images. Charges are Bader's, from critic2, and count the hole's own. They're only a rough guide to a shift, since a hole makes its atom's basin swell, and the border between two atoms of one element moves easily. So a species' gain of Bader electrons overstates what the hole draws from the slab, most of all where its atom is bonded to the surface. A bond here is a distance within about 0.4 Å of the sum of two covalent radii.", "scale": "The calculation gives only differences, so each functional is made to match one measured line of each element, which no shift depends on: Br 3d5/2 at 77.36 eV in HBr gas (as given by Beach, 1985); Ru 3d5/2 at 280 eV from the Fermi level in ruthenium (as given by the X-Ray Data Booklet).", "known_errors": "Our lab check was on faces of metals, clean and with atoms or small molecules. r²SCAN missed 19 measured shifts of the substrate's own top atoms by 0.07 eV on average, or 20% of their mean size (RPBE by 0.06 eV and PBEsol by 0.06 eV), and by 0.1 at most, and had the right sign in 15 of the 15 of 0.2 eV or more. It missed 34 binding energies by 0.20 eV on average, or 0.05% (RPBE by 0.26 eV and PBEsol by 0.27 eV), and by 0.7 at most. In a change of those from one species or surface to another it missed by 0.29 eV, or 23% of the changes' mean size. That met our own marks. On the molecules by which we chose the PAW files, r²SCAN's shifts differed on average from those of all-electron PySCF, whose whole core relaxes, by 0.08 eV for Br (3%; 4 molecules; 0.01 eV in the final-state part alone) and 0.34 eV for Ru (5%; 3 molecules; 0.07 eV in the final-state part alone). In tests on Al, Cu or Ru, a line moved by 0.02 eV on average and 0.07 at most with the holes twice as far apart, at the same coverage (6 holes, in PBEsol); by 0.01 eV on average and 0.02 at most with a finer k-mesh (6 holes, in PBEsol); by 0.04 eV on average and 0.14 at most with a cutoff of 600 eV and exact projectors (6 holes, in r²SCAN). At the top of a tall species the holes' distance moved one by 0.11 eV. No thicker slab of a metal was tested. No shift of a surface species from a free molecule was checked against measurements, and such a one also has the error of the face's vacuum level. The lines are for this coverage, and include the field of the species in the other cells. In three PBEsol tests outside metals, a quarter of the coverage moved a line by 0.14 to 0.37 eV, or 14 to 27% of the species' change to the vacuum level. A line also depends on its structure: bonds 0.02 Å shorter moved one molecule's Hf 4f by 0.22 eV.", "substrate": {"about": "Its own lines are of a hole in a supercell of 96 atoms of the bulk crystal, at the slab's calculated lattice. The scales' crystals have lattices of their own, so even a pure metal's line can differ a little from the one that sets its scale.", "binding_energy_eV": {"Ru 3d5/2": {"r²SCAN": 279.99, "RPBE": 280.0, "PBEsol": 279.99}}, "clean_face's_work_function_eV": {"r²SCAN": 5.05, "RPBE": 4.87, "PBEsol": 5.17}, "work_function_with_the_species_in_r²SCAN_eV": 4.49}, "lines": [{"line": "Br 3d5/2", "atom": "Br1", "which_is": "Br in HBr, bonded to H, and to Ru of the surface", "atoms_like_it_with_itself": 1, "bond_lengths_ang": {"H": [1.44], "surface Ru": [2.63]}, "height_over_the_clean_face's_outermost_heavy_atom_ang": 2.7, "binding_energy_eV": {"r²SCAN": 70.64, "RPBE": 70.61, "PBEsol": 70.53}, "shifts": [{"from": "free HBr's Br bonded to H", "eV": {"r²SCAN": -1.67, "RPBE": -1.89, "PBEsol": -1.65}, "initial-state_part_in_r²SCAN_eV": 1.88, "final-state_part_in_r²SCAN_eV": -3.55}], "in_r²SCAN": {"bader_charge_without_and_with_the_hole_e": [-0.1, 0.22], "species'_gain_of_bader_electrons_with_the_hole": 0.67, "correction_for_the_hole's_images_already_included_eV": -0.01}}, {"line": "Ru 3d5/2", "atom": "Ru2", "which_is": "surface Ru bonded to 9 Ru, and to Br of the species", "atoms_like_it_with_itself": 1, "bond_lengths_ang": {"Ru": "2.60 to 2.73", "species Br": [2.63]}, "height_over_the_clean_face's_outermost_heavy_atom_ang": 0.0, "binding_energy_eV": {"r²SCAN": 279.71, "RPBE": 279.72, "PBEsol": 279.75}, "shifts": [{"from": "the substrate's own line", "eV": {"r²SCAN": -0.29, "RPBE": -0.28, "PBEsol": -0.25}, "initial-state_part_in_r²SCAN_eV": -0.25, "final-state_part_in_r²SCAN_eV": -0.04}], "in_r²SCAN": {"bader_charge_without_and_with_the_hole_e": [0.0, -0.27], "correction_for_the_hole's_images_already_included_eV": 0.0}}], "agreement_of_the_functionals": {"shifts_whose_sign_they_agree_on": 2, "shifts_whose_sign_they_disagree_on": 0, "their_mean_span": "0.14 eV, or 14% of the shifts' mean size"}, "clean_face's_top_atoms'_binding_energies_in_r²SCAN_eV": ["Ru bonded to 9 Ru, 0.0 Å deep: 279.65", "Ru bonded to 12 Ru, 2.0 Å deep: 280.16"], "structure": {"about": "In Å, with z along the outward normal. The atoms with lines are numbered, and the rest of the species and the slab's nearest atoms follow.", "cell_ang": [[10.788, 0.0, 0.0], [-5.394, 9.343, 0.0], [0.0, 0.0, 20.0]], "atoms": ["Br1 0.00 0.00 0.00", "Ru2 -0.08 -0.04 -2.63", "H -1.19 -0.75 0.32", "Ru -1.42 0.74 -4.72", "Ru -0.07 -1.59 -4.72", "Ru 1.28 0.74 -4.72", "Ru -1.43 -2.40 -2.68", "Ru -2.79 -0.03 -2.68", "Ru 1.29 -2.40 -2.67", "Ru -1.44 2.32 -2.67", "Ru 2.65 -0.03 -2.67", "Ru 1.30 2.32 -2.67"]}, "run_times": ["the ground state of a slab in VASP, in PBEsol and then RPBE and then r²SCAN (66 atoms): 1,407 s on 16 vCPUs (AMD EPYC).", "a core hole of a slab in VASP, in PBEsol and then RPBE and then r²SCAN, 2 runs (66 atoms): 1,290 to 1,889 s each on 16 vCPUs (AMD EPYC, Intel Xeon)."]}